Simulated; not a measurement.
{"material": "amorphous B₇₀H₂₁N₉ at 2.498 g/cm³", "family": "covalent amorphous films", "design": {"base": "B", "second": "H", "second_percent": 21, "third": "N", "third_percent": 9, "fourth": null, "fourth_percent": 0, "packing": 105}, "nominal_atomic_percent": {"B": 70.0, "H": 21.0, "N": 9.0}, "method": "One cell of this glass, which learned potentials quenched from the melt and DFT then relaxed. One cell's values scatter about the glass's. Springs hindered gas molecules from forming while it was hot, and where there is Si they also hinder any O from bonding to C or H. The density is an input. So fast a quench leaves far more dangling bonds than a real film has, and the composition may really crystallise or unmix. VASP then calculated the cells in r²SCAN+rVV10 at one k-point, without spin. A cell counts as relaxed if no force is over 0.15 eV/Å. A learned potential proposes how the ions follow a strain or a field, and directions in which it slides are pinned. That can leave one cell's modulus a fifth too high. The moduli are Voigt's averages, an upper bound. Neighbours are counted within 0.4 Å of the sum of their covalent radii but not across four-membered rings, and their means are over the atoms other than hydrogen. The mean bond length averages each kind of bond's median, and leaves out bonds to hydrogen. The formation energy is from the elements' crystals and molecules, whose runs had their own cutoff and k-meshes, with no correction. The electrons' responses are plain r²SCAN's. The spectrum is of independent electrons on a finer mesh, with the empty bands raised by HSE06's shift. The index is at 633 nm, from ε∞ in a finite field, with that spectrum's dispersion. A defect's absorption can pull a cell's index below √ε∞.", "check_against_measurements": {"summary": "Against measurements on deposited films, at their measured densities, this method's mean error, and its root-mean-square error in a change, were: Young's modulus 15% high and 31% (9 cases, and 4 with no value); index 31% high and 76% (10 cases, and 7 with no value); dielectric constant κ 4% low and 23% (13 cases, and 1 with no value). Over amorphous materials of all sorts, they were 1% high and 2% for 50 bond lengths, and 1% high and 13% for 53 coordination numbers. The index did no better than predicting no change. No formation energy or thermal conductivity was compared.", "properties": {"Young's modulus": {"bar": "missed, with an error in a change of 31%, against a bar of 22% and 143% for predicting no change", "least_change_taken_as_resolved": "37%"}, "dielectric constant κ": {"bar": "missed, with an error in a change of 23%, against a bar of 15% and 40% for predicting no change", "least_change_taken_as_resolved": "27%"}, "mean bond length": {"bar": "missed, with an error in a change of 2.7% among films, against a bar of 2% and 22% for predicting no change", "least_change_taken_as_resolved": "4%"}, "mean coordination number": {"bar": "missed, with an error in a change of 13% (15% among films), against a bar of 10% and 69% for predicting no change", "least_change_taken_as_resolved": "17%"}}, "failed": {"refractive index": "an error in a change of 76%, against a bar of 3.5% and 18% for predicting no change"}}, "atoms_in_the_cell": {"B": 80, "H": 24, "N": 10}, "density_g_per_cm3": 2.498, "youngs_modulus_gpa": 362.062, "mean_coordination": 5.533, "mean_bond_length_angstrom": 1.714, "formation_energy_ev_per_atom": 0.107, "pressure_gpa": 21.54, "bulk_modulus_gpa": 230.849, "shear_modulus_gpa": 146.158, "failures": [], "structure_from_the_learned_potential": {"cubic_cell_side_angstrom": 8.811, "positions_angstrom": {"B": [[1.156, 2.53, 2.137], [5.406, 0.211, 8.463], [6.181, 0.474, 2.66], [7.105, 5.035, 6.854], [7.016, 4.872, 3.071], [0.146, 1.153, 3.334], [8.748, 0.09, 8.165], [1.774, 1.611, 3.689], [8.143, 3.124, 5.641], [2.047, 3.989, 5.194], [7.908, 1.635, 4.829], [4.981, 4.825, 1.293], [6.092, 3.074, 1.189], [5.39, 1.549, 1.531], [8.272, 8.702, 6.58], [4.466, 3.447, 3.708], [0.996, 8.439, 5.88], [5.102, 7.719, 5.334], [6.89, 0.584, 6.019], [2.046, 6.775, 8.102], [1.26, 8.752, 3.878], [8.453, 5.952, 7.105], [1.497, 8.414, 7.82], [8.121, 5.587, 1.894], [3.356, 2.147, 4.09], [4.467, 5.168, 4.247], [3.202, 6.135, 3.66], [2.879, 0.366, 3.33], [3.926, 8.512, 6.214], [2.454, 7.58, 3.925], [1.303, 3.984, 3.031], [8.572, 4.605, 3.3], [0.699, 2.626, 8.188], [2.45, 7.738, 6.638], [7.648, 1.399, 7.455], [7.886, 7.453, 7.744], [6.538, 0.224, 0.975], [3.383, 4.749, 6.407], [5.495, 3.728, 5.482], [8.067, 1.108, 0.525], [5.667, 8.391, 6.835], [7.627, 5.148, 4.618], [7.142, 3.225, 2.603], [0.321, 6.971, 1.578], [7.351, 1.73, 3.234], [6.39, 1.719, 0.053], [6.256, 1.153, 4.425], [2.352, 3.44, 6.755], [2.537, 5.063, 2.389], [1.683, 6.971, 5.301], [5.93, 1.328, 7.23], [3.071, 0.287, 7.639], [1.149, 5.394, 7.578], [4.882, 6.749, 3.883], [5.334, 8.41, 3.839], [0.806, 1.114, 5.084], [3.737, 1.346, 5.571], [0.394, 8.475, 2.381], [6.402, 7.648, 8.408], [3.051, 1.914, 6.979], [5.595, 3.952, 2.587], [5.008, 2.235, 4.808], [2.398, 6.038, 6.608], [4.856, 2.336, 6.526], [0.929, 5.565, 2.369], [0.472, 7.147, 8.682], [0.397, 4.243, 4.904], [5.381, 5.771, 8.734], [2.151, 2.178, 5.43], [2.191, 6.717, 2.451], [1.787, 1.267, 8.183], [0.871, 5.614, 5.89], [3.868, 3.325, 7.413], [2.993, 4.365, 3.876], [7.778, 3.338, 1.054], [7.789, 0.422, 2.132], [5.65, 5.734, 2.699], [5.356, 7.434, 2.47], [3.848, 8.666, 4.587], [8.645, 7.119, 5.838]], "H": [[7.195, 5.005, 0.112], [7.696, 3.338, 7.662], [2.188, 1.325, 0.478], [5.117, 5.739, 6.157], [0.015, 4.929, 0.097], [2.241, 2.292, 1.698], [4.22, 1.654, 1.487], [3.163, 5.017, 0.408], [3.174, 0.274, 2.215], [2.13, 3.928, 8.693], [6.733, 7.067, 5.05], [3.642, 0.298, 0.838], [4.402, 6.217, 8.236], [3.916, 7.717, 0.056], [3.301, 3.563, 1.215], [7.758, 6.787, 1.782], [4.077, 3.295, 8.557], [2.632, 7.303, 1.555], [4.578, 7.564, 1.628], [7.846, 7.143, 3.884], [5.496, 4.105, 7.657], [6.068, 6.764, 0.424], [2.861, 6.617, 0.09], [1.22, 0.089, 1.637]], "N": [[4.66, 4.961, 5.691], [6.935, 4.176, 5.634], [7.669, 6.702, 4.789], [1.476, 3.925, 7.922], [0.099, 2.413, 0.834], [6.082, 4.938, 7.753], [8.016, 4.751, 0.675], [3.977, 8.733, 8.764], [8.33, 2.688, 7.193], [3.437, 4.577, 1.284]]}}, "structure_relaxed_by_dft": {"cubic_cell_side_angstrom": 8.811, "positions_angstrom": {"B": [[1.132, 2.514, 2.17], [5.381, 0.268, 8.503], [6.162, 0.521, 2.648], [7.111, 5.069, 6.859], [7.015, 4.901, 3.07], [0.131, 1.102, 3.351], [8.713, 0.128, 8.115], [1.763, 1.582, 3.679], [8.149, 3.089, 5.651], [2.068, 3.965, 5.22], [7.935, 1.589, 4.85], [5.004, 4.824, 1.312], [6.069, 3.1, 1.188], [5.362, 1.583, 1.515], [8.277, 8.778, 6.525], [4.426, 3.406, 3.68], [1.025, 8.417, 5.887], [5.206, 7.893, 5.275], [6.826, 0.538, 5.991], [2.067, 6.792, 8.093], [1.256, 8.69, 3.848], [8.422, 6.039, 7.125], [1.475, 8.417, 7.794], [8.13, 5.546, 1.866], [3.334, 2.12, 4.127], [4.475, 5.176, 4.234], [3.176, 6.103, 3.682], [2.928, 0.356, 3.344], [3.974, 8.491, 6.272], [2.41, 7.516, 3.893], [1.335, 4.016, 2.983], [8.516, 4.454, 3.256], [0.717, 2.637, 8.209], [2.471, 7.742, 6.624], [7.65, 1.413, 7.475], [7.843, 7.5, 7.803], [6.524, 0.288, 0.969], [3.37, 4.74, 6.376], [5.505, 3.707, 5.541], [8.061, 1.118, 0.522], [5.643, 8.418, 6.904], [7.678, 5.113, 4.614], [7.122, 3.212, 2.638], [0.275, 6.95, 1.531], [7.351, 1.701, 3.247], [6.404, 1.798, 0.059], [6.234, 1.173, 4.433], [2.349, 3.446, 6.781], [2.576, 5.06, 2.363], [1.673, 6.98, 5.279], [5.928, 1.343, 7.255], [3.055, 0.29, 7.687], [1.15, 5.439, 7.59], [4.87, 6.786, 3.916], [5.211, 8.49, 3.721], [0.807, 1.06, 5.095], [3.721, 1.37, 5.612], [0.379, 8.453, 2.36], [6.362, 7.679, 8.437], [3.058, 1.914, 7.02], [5.569, 3.931, 2.619], [4.997, 2.236, 4.824], [2.397, 6.034, 6.603], [4.849, 2.337, 6.547], [0.951, 5.58, 2.316], [0.481, 6.981, 8.616], [0.418, 4.266, 4.87], [5.404, 5.832, 8.779], [2.139, 2.125, 5.454], [2.27, 6.705, 2.414], [1.786, 1.277, 8.212], [0.86, 5.63, 5.909], [3.869, 3.321, 7.448], [2.984, 4.363, 3.877], [7.755, 3.299, 1.045], [7.775, 0.403, 2.127], [5.629, 5.731, 2.773], [5.373, 7.416, 2.458], [3.81, 8.699, 4.671], [8.671, 7.132, 5.807]], "H": [[7.177, 4.977, 0.068], [7.708, 3.393, 7.657], [2.21, 1.359, 0.497], [5.144, 5.686, 6.156], [8.787, 4.813, 0.055], [2.227, 2.217, 1.782], [4.189, 1.696, 1.442], [3.201, 4.986, 0.372], [3.151, 0.269, 2.211], [2.128, 3.958, 8.737], [6.779, 7.058, 4.882], [3.605, 0.253, 0.89], [4.39, 6.26, 8.34], [3.947, 7.708, 0.047], [3.321, 3.535, 1.206], [7.763, 6.743, 1.732], [4.09, 3.304, 8.586], [2.643, 7.359, 1.54], [4.651, 7.57, 1.573], [7.989, 7.085, 3.794], [5.448, 4.226, 7.619], [6.149, 6.745, 0.488], [2.873, 6.644, 0.092], [1.21, 0.066, 1.598]], "N": [[4.666, 4.938, 5.666], [6.947, 4.164, 5.656], [7.728, 6.692, 4.707], [1.476, 3.956, 7.965], [0.108, 2.407, 0.891], [6.062, 5.037, 7.733], [7.982, 4.706, 0.648], [3.957, 8.731, 8.807], [8.341, 2.717, 7.222], [3.454, 4.549, 1.255]]}}, "run_times": ["melt and quenches on learned NEPs in LAMMPS, and an anneal on PET-MAD-S 1.6, 6 runs (114 to 120 atoms): 4,808 to 7,429 s each on 4 vCPUs (AMD EPYC, Intel Xeon).", "r²SCAN+rVV10 relaxation in VASP, 6 runs (114 to 120 atoms): 490 to 1,212 s each on 16 vCPUs (AMD EPYC, Intel Xeon).", "r²SCAN response to a field in VASP, 2 runs (118 to 120 atoms): 1,099 to 1,568 s each on 16 vCPUs (AMD EPYC).", "r²SCAN+rVV10 force constants in VASP, with no result: 444 s on 16 vCPUs (AMD EPYC).", "r²SCAN+rVV10 elastic constants in VASP, with no result, 2 runs: 453 to 458 s each on 16 vCPUs (AMD EPYC).", "HSE06 levels in VASP, 4 runs (114 to 120 atoms): 58 to 97 s each on 16 vCPUs (AMD EPYC).", "r²SCAN optical spectrum in VASP, 4 runs (114 to 120 atoms): 183 to 309 s each on 16 vCPUs (AMD EPYC, Intel Xeon).", "r²SCAN response to a field in VASP, with no result, 2 runs: 1,350 to 2,347 s each on 16 vCPUs (AMD EPYC, Intel Xeon).", "r²SCAN+rVV10 elastic constants in VASP, 4 runs (114 to 118 atoms): 697 to 1,719 s each on 16 vCPUs (AMD EPYC, Intel Xeon).", "r²SCAN+rVV10 force constants in VASP (118 atoms): 853 s on 16 vCPUs (AMD EPYC)."]}